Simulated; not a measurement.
{"formula": "Mn4GaSnC2", "space_group": "P-6m2", "property": "plasma frequency and Fermi velocity", "method": {"name": "r²SCAN", "program": "The DFT code and BoltzTraP2 26.3.1", "known_error": "In our tests on 28 metals, its plasma frequencies missed the measured ones by 13% in the median and were mostly too high, most of all in the magnets Fe and FeSn, at 1.7 and 2.6 times the measured."}, "notes": ["BoltzTraP2 interpolated the bands from 704 irreducible k-points. The sums over the Fermi surface are at 300 K, without spin–orbit coupling. The plasma frequency is Drude's, unscreened. All electrons are taken to have one mean free path λ, which isn't calculated. Correlations that make electrons heavier are left out.", "These are the figures of the magnetic order that is given, and can change much with that order.", "The remaining notes are on the crystal's structure and ground state.", "r²SCAN puts grey tin, the reference for Sn, about 0.1 eV per atom too far below white tin, the metal (against the real difference in Mehl et al., arXiv:2010.07168). So a metal's formation energy can be about 0.1 eV too high for each Sn atom, as our fit to measured intermetallics also finds, with a wide scatter. That changes its energy above the hull only where elemental Sn is a competing phase.", "r²SCAN can give a metal moments that are too large, or that the real one lacks, and can choose the wrong order."], "values": {"plasma_frequency_eV": 3.22, "rms_fermi_velocity_1e5_m_per_s": 3.36, "resistivity_times_mean_free_path_1e-16_ohm_m2": 19.2, "lowest_plasma_frequency_eV": 1.61, "highest_plasma_frequency_eV": 3.77, "resistivity_times_mean_free_path_along_best_axis_1e-16_ohm_m2": 14.5, "resistivity_times_mean_free_path_along_worst_axis_1e-16_ohm_m2": 55.6}, "structure": {"cell": {"a": 3.002, "c": 12.739}, "sites": [["Mn", "2g", 0, 0, 0.3166], ["Mn", "2h", "1/3", "2/3", 0.1592], ["Ga", "1a", 0, 0, 0], ["Sn", "1d", "1/3", "2/3", 0.5], ["C", "2i", "2/3", "1/3", 0.2378]], "relaxed_in": "r²SCAN", "starting_structure": "a calculated one from the Open Quantum Materials Database"}, "ground_state": {"method": "r²SCAN", "program": "dft", "energy_above_hull_meV_per_atom": 94, "magnetic_order": "antiferromagnetic"}, "notes_on_the_results": {"notes": ["The plasma frequency is 3.77 eV in the ab plane and 1.61 along c, with a root mean square of 3.22. On their own k-mesh, these sums have 0.44 states per eV and atom at the Fermi level.", "The resistivity times λ is 14.5 × 10⁻¹⁶ Ω m² in the ab plane and 55.6 along c, with a harmonic mean of 19.2."]}, "run_times": {"this_property": ["r²SCAN single point with band energies, 8 runs (16 atoms, 512 k-points, spin-polarised): from 27 s (bands at 54 k-points) to 89 s (bands at 320 k-points) on 16 vCPUs, summing to 8.8 min.", "BoltzTraP2, band interpolation and Boltzmann transport, 4 runs (16 atoms, 22 bands): from 9 s (104 irreducible k-points) to 12 s (704 irreducible k-points) on 4 vCPUs (AMD EPYC), summing to 41 s.", "Together these used 2.4 vCPU-hours."]}}